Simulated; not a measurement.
{"formula": "La2Rh", "space_group": "Pnma", "property": "plasma frequency and Fermi velocity", "method": {"name": "r²SCAN", "program": "The DFT code and BoltzTraP2 26.3.1", "known_error": "In our tests on 28 metals, its plasma frequencies missed the measured ones by 13% in the median and were mostly too high, most of all in the magnets Fe and FeSn, at 1.7 and 2.6 times the measured."}, "notes": ["BoltzTraP2 interpolated the bands from 714 irreducible k-points. The sums over the Fermi surface are at 300 K, without spin–orbit coupling. The plasma frequency is Drude's, unscreened. All electrons are taken to have one mean free path λ, which isn't calculated. Correlations that make electrons heavier are left out."], "values": {"plasma_frequency_eV": 2.81, "rms_fermi_velocity_1e5_m_per_s": 3.27, "resistivity_times_mean_free_path_1e-16_ohm_m2": 21.7, "lowest_plasma_frequency_eV": 2.67, "highest_plasma_frequency_eV": 3.07, "resistivity_times_mean_free_path_along_best_axis_1e-16_ohm_m2": 17.5, "resistivity_times_mean_free_path_along_worst_axis_1e-16_ohm_m2": 24.7}, "structure": {"cell": {"a": 7.273, "b": 5.415, "c": 8.667}, "sites": [["La", "4c", 0.0124, 0.25, 0.162], ["La", "4c", 0.1269, 0.25, 0.6075], ["Rh", "4c", 0.2518, 0.25, 0.9463]], "relaxed_in": "r²SCAN", "starting_structure": "a calculated one from the Alexandria database"}, "ground_state": {"method": "r²SCAN", "program": "dft", "energy_above_hull_meV_per_atom": 4, "magnetic_order": "none"}, "notes_on_the_results": {"notes": ["The plasma frequency is 3.07 eV along b, 2.68 along a and 2.67 along c, with a root mean square of 2.81. On their own k-mesh, these sums have 0.81 states per eV and atom at the Fermi level.", "The resistivity times λ is 17.5 × 10⁻¹⁶ Ω m² along b, 24.6 along a and 24.7 along c, with a harmonic mean of 21.7."]}, "run_times": {"this_property": ["r²SCAN single point with band energies, 7 runs (12 atoms, 144 k-points): from 14 s (bands at 120 k-points) to 67 s (bands at 320 k-points) on 16 vCPUs, summing to 4.7 min.", "BoltzTraP2, band interpolation and Boltzmann transport, 4 runs (12 atoms, 10 bands): from 2 s (287 irreducible k-points) to 5 s (714 irreducible k-points) on 4 vCPUs (AMD EPYC), summing to 13 s.", "Together these used 76 vCPU-minutes."]}}